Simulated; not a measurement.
{"subject": "Diffusion of one Ag adatom on monolayer 1T-ZrS₂", "series": ["Adatoms on monolayer 1T-ZrS₂, in which the adatom changes", "Ag adatoms on free-standing monolayers, in which the monolayer changes"], "substrate": "The cell has Zr₁₆S₃₂ and one adatom, in 14.71 × 14.71 Å at 60°, and is 18.4 Å high. The sheet is free-standing, with no atom held, and its unstrained r²SCAN+rVV10 lattice constant is 3.678 Å. The clean slab was relaxed in each semilocal method, also from one random shake, which found nothing lower by over 0.02 eV.", "method": {"r²SCAN+rVV10": "Plane-wave PAW in the DFT code, with a cutoff of 450 eV (the middle of a smooth one), 2 × 2 k-points centred on Γ, Gaussian smearing of 0.01 eV extrapolated to zero, and a dipole correction. Spin is collinear, with a free moment. Each site and saddle is converged to 0.03 eV/Å on DFT's own forces, and each saddle's DFT curvature along its path is negative or nearly zero, unless a doubt says otherwise. Forces had an SCF tolerance of 1e-6 eV an atom, which is looser than the default. Each energy had the default, and the program's search for lower electronic states.", "rev-vdW-DF2": "Converged in the same way at its own lattice constant (-0.4%), with a cutoff of 420 eV. r²SCAN+rVV10's points didn't give its barriers, so it had a search of its own, from those paths.", "PBEsol": "Converged in the same way at its own lattice constant (-1.2%), with a cutoff of 420 eV. Its points began at r²SCAN+rVV10's, and it had no search of its own for other sites or paths.", "HSE06+D3(BJ)": "Single points on r²SCAN+rVV10's structures, at 420 eV, with the search for lower electronic states. D3 has its published weights, under which its coefficients can jump along a path, so the barriers are HSE06's without it. Only each route's highest saddle was repeated.", "search": "The learned potential PET-MAD-S v1.6.0, corrected to this case's 9 r²SCAN+rVV10 points, proposed the structures. From 8 unlike places it found 2 sites and traced 1 path between sites. Exchange with the surface's atoms isn't covered. Every energy here is DFT's, but which sites a saddle joins, and the stability of each point in other directions, rest on that corrected potential.", "left_out": "The energies have no zero-point or thermal part, and no spin–orbit coupling. The cell is neutral, and the surface has no defects but those named."}, "known_errors": ["Against 87 measured barriers on flat faces, mostly of metals, r²SCAN+rVV10's median error is 26% (0.08 eV), more often too high than too low, which misses our mark of 20%. Between cases that share an adatom or a substrate and differ by over 0.1 eV, it has the right order in 169 of 186 pairs, with a mean error of 47% of the mean difference. The measurements have errors too, and those of different laboratories sometimes differ severalfold. Only 9 of them aren't on metals (Ge(001), Si(001), TiO2(110), graphene), and there the median error is 31% (0.09 eV), or 26% in PBEsol.", "Against 26 measured adsorption energies of metal atoms, nearly all on metals, r²SCAN+rVV10's median error is 26% (0.53 eV; always guessing the measured median gives 15%), and it binds too strongly in 21. That misses our mark of 10%.", "A harder search from other starts, begun on another potential, was made for 10 random cases of this sort. It changed 1 of 8 barriers by over 0.03 eV (+0.03 eV), and 1 more had a value in only one of the searches. Rearranged structures are only met by chance, and it met one over 0.1 eV below the usual search's lowest in none of those cases. In one its lowest site was 0.4 eV (15%) higher.", "In 5 random cases on sheets, a wider cell changed barriers by a mean of 0.01 eV (2% of their mean size) and at most 0.02 eV, and adsorption energies by a mean of 0.03 eV (1% of their mean size) and at most 0.08 eV. In 1 case the larger cell gave no barrier."], "meanings": "An adsorption energy is from the clean slab and the free atom, and is negative where the atom binds. A barrier for hopping is the highest saddle on the lowest route that was found from the adatom's lowest site to a copy of it, less that site's energy. A structure counts as rearranged, and not as a site, if an atom of the slab has left its place, or if the adatom lies over 2 Å below where it would touch the slab from above (by covalent radii).", "doubts": ["Some of these results are doubtful; see the notes after them."], "energies_eV": {"barrier for hopping, in the easiest direction": {"r²SCAN+rVV10": 0.17, "rev-vdW-DF2": 0.156, "PBEsol": 0.271, "HSE06": 0.097}, "adsorption energy": {"r²SCAN+rVV10": -1.756, "rev-vdW-DF2": -1.549, "PBEsol": -2.014, "HSE06+D3(BJ)": -1.609}}, "agreement_between_methods": ["The barrier for hopping spans 0.174 eV among these 4 methods, or 100% of their mean size.", "The adsorption energy spans 0.465 eV among these 4 methods, or 27% of their mean size.", "They agree on the sign of each energy that more than one of them gives."], "rates_per_second": {"about": "At 25, 100, 250 and 400 °C, for crossing one copy of that saddle from the site that its barrier counts from, by transition-state theory with no tunnelling or recrossing. Every method takes r²SCAN+rVV10's prefactors, which treat the adatom alone, on a held slab, as a quantum harmonic oscillator. The prefactors haven't been checked against measurements, and an error of 0.1 eV in a barrier changes a rate 49-fold at 25 °C and 5.6-fold at 400 °C.", "hopping, in the easiest direction": {"prefactor": "1.8e12, 1.8e12, 1.8e12, 1.8e12 (from vibrations of 2.3, 2.9 and 2.9 THz at the site, and 3.0 and 3.6 THz across the saddle)", "note": "The barrier is under 3 kT from 250 °C in HSE06, and from 400 °C in r²SCAN+rVV10 and rev-vdW-DF2. The motion is then no longer by separate hops, and the rate is only a scale.", "r²SCAN+rVV10": "2.5e9, 9.3e9, 4.2e10, 9.8e10", "rev-vdW-DF2": "4.2e9, 1.4e10, 5.8e10, 1.3e11", "PBEsol": "4.8e7, 4.0e8, 4.5e9, 1.7e10", "HSE06": "4.2e10, 9.0e10, 2.1e11, 3.5e11", "fastest_over_slowest": "8.7e2, 2.2e2, 47, 20"}}, "routes_in_r²SCAN+rVV10": {"barrier for hopping, in the easiest direction": "Routes of this height span the whole plane. On the corrected potential one of them has 2 moves, of 2.1 and 2.1 Å, and advances by (-1.8, 3.2) Å."}, "sites_and_saddles_in_r²SCAN+rVV10": {"lowest site": {"place": "the site above a chalcogen of the lower plane", "nearest_neighbours_A": "3 S at 2.48, 2 Zr at 3.36, 1 Zr at 3.37", "height_over_the_clean_slab's_outermost_atom_A": 1.15, "most_displaced_atom_of_the_slab": "S, by 0.11 Å", "adatom's_Bader_charge_e": 0.5, "adatom's_Hirshfeld_moment_muB": 0.0, "cell's_moment_muB": 0.5, "atoms_around_the_adatom_A": "Ag 0.00 0.00 0.00; S 1.93 -1.11 -1.10; S -1.93 -1.11 -1.10; S 0.00 2.22 -1.10; Zr 1.87 1.08 -2.58; Zr 0.00 -2.16 -2.58; Zr -1.87 1.08 -2.58; S 0.00 0.00 -3.96"}, "saddle of the hop": {"energy_over_the_lowest_site_eV": 0.17, "place": "1.0 Å from the site above a chalcogen of the lower plane", "nearest_neighbours_A": "2 S at 2.43, 1 Zr at 3.22", "height_over_the_clean_slab's_outermost_atom_A": 1.48, "most_displaced_atom_of_the_slab": "S, by 0.08 Å", "adatom's_Bader_charge_e": 0.54, "adatom's_Hirshfeld_moment_muB": 0.0, "cell's_moment_muB": 0.5, "adatom's_rough_share_of_the_motion_along_the_path": 0.95, "atoms_around_the_adatom_A": "Ag 0.00 0.00 0.00; S -1.92 -0.08 -1.48; S 1.92 -0.08 -1.48; Zr 0.00 -1.18 -2.99; S 0.00 3.04 -1.47; S 0.00 -3.24 -1.46; Zr -1.86 2.07 -2.99; Zr 1.86 2.07 -2.99"}, "other site 1": {"energy_over_the_lowest_site_eV": 0.011, "place": "the site above Zr", "nearest_neighbours_A": "3 S at 2.55, 1 Zr at 3.03", "height_over_the_clean_slab's_outermost_atom_A": 1.39, "most_displaced_atom_of_the_slab": "Zr, by 0.20 Å", "adatom's_Bader_charge_e": 0.53, "adatom's_Hirshfeld_moment_muB": 0.0, "cell's_moment_muB": 0.5, "atoms_around_the_adatom_A": "Ag 0.00 0.00 0.00; S 1.84 1.06 -1.40; S -1.85 1.06 -1.40; S 0.00 -2.13 -1.40; Zr 0.00 0.00 -3.03; S 3.66 -2.11 -1.38; S 0.00 4.22 -1.38; S -3.66 -2.11 -1.38"}}, "in_the_other_searches": {"rev-vdW-DF2": {"lowest site": {"place": "the site above Zr", "nearest_neighbours_A": "3 S at 2.56, 1 Zr at 3.04", "size_of_the_adatom's_moment_muB": 0.0}, "saddle of the easiest hop": {"place": "0.9 Å from the site above a chalcogen of the lower plane", "nearest_neighbours_A": "2 S at 2.43, 1 Zr at 3.23", "size_of_the_adatom's_moment_muB": 0.0}}}, "clean_surface": {"band_edges_on_a_Γ_centred_3x3_mesh_from_the_vacuum_eV": {"r²SCAN+rVV10": [-6.8, -5.26], "HSE06+D3(BJ)": [-7.11, -5.08]}, "the_same_at_the_k_points_of_the_adatom's_runs,_which_can_miss_the_edges": {"r²SCAN+rVV10": [-6.8, -5.27], "HSE06+D3(BJ)": [-7.11, -5.08]}}, "free_atom": {"moment_muB": {"r²SCAN+rVV10": 1.0, "rev-vdW-DF2": 1.0, "PBEsol": 1.0, "HSE06+D3(BJ)": 1.0}}, "notes_on_the_results": {"doubts": ["In r²SCAN+rVV10 the lowest site, saddle of the hop and other site 1 have partly filled or nearly touching levels, so the energy and moment there may depend on the cell and the k-mesh, and no polaron was sought.", "For the lowest site and saddle of the hop, the program warned in HSE06+D3(BJ) of excitonic instability.", "For the lowest site and saddle of the hop, the program warned in HSE06+D3(BJ) that the state's uneven filling of the k-points may be an artefact of exact exchange.", "In HSE06+D3(BJ) the lowest site and saddle of the hop have partly filled or nearly touching levels, so the energy and moment there may depend on the cell and the k-mesh, and no polaron was sought."]}, "run_times": ["r²SCAN+rVV10 scan of a sheet's lattice constant in the DFT code (3 atoms): 15 s on 8 vCPUs (AMD EPYC).", "r²SCAN+rVV10 relaxation of a clean slab (48 atoms): 91 s on 16 vCPUs (AMD EPYC).", "search for sites and paths on the learned potential PET-MAD-S v1.6.0 (49 atoms): 56 s on 8 vCPUs (AMD EPYC).", "r²SCAN+rVV10 single points that steer the search in the DFT code, 3 runs (49 atoms): 12 to 17 s each on one H100.", "search for sites and paths on the learned potential PET-MAD-S v1.6.0, corrected to the DFT points so far, 4 runs (49 atoms): 59 to 109 s each on 8 vCPUs (AMD EPYC, Intel Xeon).", "r²SCAN+rVV10 points that settle a minimum, and its search for lower states, in the DFT code, 2 runs (49 atoms): 27 to 37 s each on one H100.", "r²SCAN+rVV10 points that settle a saddle, and its search for lower states, in the DFT code (49 atoms): 28 s on one H100.", "r²SCAN+rVV10 single point of a clean slab, with the search for lower states, in the DFT code (48 atoms): 91 s on 16 vCPUs (AMD EPYC).", "r²SCAN+rVV10 states of a free atom in the DFT code (1 atoms): 28 s on 8 vCPUs (AMD EPYC).", "r²SCAN+rVV10 single point of a clean slab, for its band edges, in the DFT code (48 atoms): 8 s on one H200.", "r²SCAN+rVV10 single points for the adatom's vibrations in the DFT code, 2 runs (49 atoms): 24 to 29 s each on one H100.", "rev-vdW-DF2 scan of a sheet's lattice constant in the DFT code (3 atoms): 20 s on 8 vCPUs (AMD EPYC).", "rev-vdW-DF2 relaxation of a clean slab, 2 runs (48 atoms): 13 to 60 s each on 16 vCPUs (AMD EPYC).", "rev-vdW-DF2 single point of a clean slab, with the search for lower states, in the DFT code (48 atoms): 45 s on 16 vCPUs (AMD EPYC).", "rev-vdW-DF2 states of a free atom in the DFT code (1 atoms): 23 s on 8 vCPUs (AMD EPYC).", "rev-vdW-DF2 points that settle a minimum, and its search for lower states, in the DFT code, 2 runs (49 atoms): 35 to 36 s each on one H100.", "rev-vdW-DF2 points that settle a saddle, and its search for lower states, in the DFT code (49 atoms): 28 s on one H100.", "rev-vdW-DF2 single points that steer the search in the DFT code, 2 runs (49 atoms): 15 to 23 s each on one H100.", "PBEsol scan of a sheet's lattice constant in the DFT code (3 atoms): 11 s on 8 vCPUs (AMD EPYC).", "PBEsol relaxation of a clean slab, 2 runs (48 atoms): 12 to 39 s each on 16 vCPUs (AMD EPYC).", "PBEsol single point of a clean slab, with the search for lower states, in the DFT code (48 atoms): 30 s on 16 vCPUs (AMD EPYC).", "PBEsol states of a free atom in the DFT code (1 atoms): 9 s on 8 vCPUs (AMD EPYC).", "PBEsol points that settle a minimum, and its search for lower states, in the DFT code, 2 runs (49 atoms): 25 to 27 s each on one H100.", "PBEsol points that settle a saddle, and its search for lower states, in the DFT code (49 atoms): 27 s on one H100.", "HSE06+D3(BJ) single point of a clean slab, with the search for lower states, in the DFT code (48 atoms): 27 s on one H200.", "HSE06+D3(BJ) states of a free atom in the DFT code (1 atoms): 20 s on 8 vCPUs (AMD EPYC).", "HSE06+D3(BJ) single point of a clean slab, for its band edges, in the DFT code (48 atoms): 14 s on one H200.", "HSE06+D3(BJ) single points, with the search for lower states, in the DFT code (49 atoms): 78 s on one H100."]}